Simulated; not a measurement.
{"formula": "Sr3PdCu3", "space_group": "C2/m", "property": "relaxed structure and formation energy", "method": {"name": "r²SCAN", "program": "dft", "known_error": "On alloys and other crystals with few anions or none in our tests, it missed measured formation enthalpies by 0.05 eV per atom and volumes by 1.5% on average. Its competing phases and elements may have used any of our builds. Put on one zero, their energies agreed within 0.13 meV per atom in nine of ten, but about one magnetic run in fifty ended in another state."}, "notes": ["A learned potential took the relaxation's first steps, and DFT finished it. No distortion of lower symmetry was looked for, except any that an order of spins or orbitals brings, so the crystal may be unstable against one.", "The hull is built from a list of measured and predicted phases of these elements, in the same method. Most of those were relaxed by a learned potential and then loosely by DFT, which in a few left the potential's cell as it was.", "In our tests the cohesive energies of 22 transition metals missed by 0.4 eV per atom on average, and a compound carries its elements' errors in proportion.", "The states at the Fermi level are averaged over about 0.1 eV.", "A label such as Sr1 counts that element's sites, in the structure's order.", "The formation energy is relative to fcc Sr (ferromagnetic in r²SCAN, unlike the real metal; the moments lower that metal by about 8 meV per Sr atom), fcc Pd (ferromagnetic in r²SCAN, unlike the real metal; the moments lower that metal by about 10 meV per Pd atom) and fcc Cu.", "Our list of phases has no other structure of this formula, so none was compared."], "values": {"formation_energy_eV_per_atom": -0.184, "energy_above_hull_meV_per_atom": 51, "cohesive_energy_eV_per_atom": 3.21, "band_gap_eV": 0.0, "states_at_fermi_level_per_eV_per_atom": 0.41, "unenhanced_sommerfeld_coefficient_mJ_per_K2_per_mol_of_atoms": 0.97, "density_g_per_cm3": 5.16, "volume_Å3_per_atom": 25.72, "magnetic_order": "none", "dimensions_of_bonding": 3, "is_polar": false, "nearest_neighbours_Å": {"Cu–Cu": 2.39, "Pd–Cu": 2.55, "Sr–Cu": 3.08}, "neighbours": {"Sr1": "6 Cu at 3.08 to 3.39 Å, 2 Pd at 3.13 Å and 6 Sr at 3.90 to 4.14 Å", "Sr2": "7 Cu at 3.08 to 3.46 Å and 6 Sr at 3.89 to 3.99 Å", "Sr3": "7 Cu at 3.22 to 3.55 Å, 4 Pd (3 at 3.25 and 1 at 3.31 Å) and 8 Sr at 4.09 to 4.38 Å", "Pd": "3 Cu (1 at 2.55 and 2 at 2.56 Å) and 6 Sr (2 at 3.13, 3 at 3.25 and 1 at 3.31 Å)", "Cu1": "1 Cu at 2.39 Å, 2 Pd at 2.56 Å and 6 Sr at 3.08 to 3.30 Å", "Cu2": "1 Cu at 2.50 Å, 1 Pd at 2.55 Å (Cu–Cu–Pd 118°) and 7 Sr at 3.13 to 3.55 Å", "Cu3": "2 Cu at 2.50 and 2.51 Å (124° apart) and 7 Sr at 3.08 to 3.46 Å"}, "lowest_mixture_of_other_formulas": [{"formula": "SrCu3", "space_group": "R-3m", "share_of_atoms": 0.429, "formation_energy_eV_per_atom": -0.062, "structure_is_from": "OQMD"}, {"formula": "Sr3Pd2", "space_group": "R-3", "share_of_atoms": 0.357, "formation_energy_eV_per_atom": -0.538, "structure_is_by_analogy": true}, {"formula": "SrCu", "space_group": "P6_3/mmc", "share_of_atoms": 0.214, "formation_energy_eV_per_atom": -0.076, "structure_is_from": "the Materials Project"}], "energy_above_that_mixture_meV_per_atom": 51}, "structure": {"cell": {"a": 11.254, "b": 4.378, "c": 15.414, "beta": 108.52}, "sites": [["Sr", "4i", 0.0424, 0, 0.2692], ["Sr", "4i", 0.1746, 0, 0.5773], ["Sr", "4i", 0.3182, 0, 0.9052], ["Pd", "4i", 0.4046, 0, 0.1274], ["Cu", "4i", 0.0484, 0, 0.9413], ["Cu", "4i", 0.3461, 0, 0.2742], ["Cu", "4i", 0.4816, 0, 0.576]], "relaxed_in": "r²SCAN", "before_relaxation": {"source": "a calculated one from the Alexandria database", "space_group": "C2/m", "cell": {"a": 11.31, "b": 4.415, "c": 15.569, "beta": 108.87}, "sites": [["Sr", "4i", 0.0402, 0, 0.2693], ["Sr", "4i", 0.1752, 0, 0.577], ["Sr", "4i", 0.3194, 0, 0.9047], ["Pd", "4i", 0.4026, 0, 0.1274], ["Cu", "4i", 0.0497, 0, 0.9418], ["Cu", "4i", 0.3414, 0, 0.2737], ["Cu", "4i", 0.4792, 0, 0.576]]}}, "notes_on_the_results": {"notes": ["No lower state came from starting with parallel spins."]}, "run_times": {"relaxation_and_ground_state": ["The learned potential PET-MAD, first guess at the structure, which DFT may not use (14 atoms): 16 s on 4 vCPUs (AMD EPYC).", "r²SCAN single point (14 atoms, 36 k-points, spin-polarised): 23 s on 4 vCPUs (AMD EPYC).", "r²SCAN single point, 4 runs (14 atoms): from 10 s (120 k-points, light settings) to 23 s (120 k-points, spin-polarised, light settings) on 16 vCPUs, summing to 57 s.", "r²SCAN relaxation (14 atoms, 120 k-points, 4 steps): 17 s on 16 vCPUs (AMD EPYC).", "r²SCAN single point with band energies (14 atoms, 144 k-points, bands at 215 k-points): 27 s on 16 vCPUs (AMD EPYC).", "Together these used 30 vCPU-minutes."]}}